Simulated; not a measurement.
{"formula": "PtCu3", "space_group": "Pm-3m", "property": "relaxed structure and ground state", "method": {"name": "vdW-DF2", "program": "VASP 6.6.1", "in_general": "The crystal is relaxed with density functional theory in VASP, a plane-wave PAW code, using vdW-DF2, a nonlocal van der Waals functional, with spin. DFT starts from a learned potential's guess (PET-MAD or PET-OMat) where that lies near the starting structure, and from the starting structure too where the guess goes far. A few collinear magnetic orders are tried wherever a moment survives, and the relaxation keeps the starting symmetry unless such an order lowers it. All this is at 0 K, for perfectly ordered crystals, without zero-point energy, spin–orbit coupling or a Hubbard U. VASP gives the energies, forces and stresses, and our own optimiser moves the atoms and the cell, with the stress corrected for the finite cutoff."}, "structure": {"cell": {"a": 3.857}, "sites": [["Pt", "1a", 0, 0, 0], ["Cu", "3c", 0, 0.5, 0.5]], "relaxed_in": "vdW-DF2", "starting_structure": "a calculated one from the Materials Project", "before_relaxation": {"space_group": "Pm-3m", "cell": {"a": 3.683}, "sites": [["Pt", "1a", 0, 0, 0], ["Cu", "3c", 0, 0.5, 0.5]]}}, "values": {"volume_Å3_per_atom": 14.34, "density_g_per_cm3": 11.16, "formation_energy_eV_per_atom": -0.142, "band_gap_eV": 0.0, "magnetic_order": "none"}, "notes_on_the_results": {"notes": ["Relaxed PtCu₃: space group Pm-3m, 4 atoms in the primitive cell, 14.34 Å³ per atom, 11.16 g/cm³", "Neighbours: Pt has 12 Cu at 2.73 Å [cuboctahedron]. Cu has 4 Pt at 2.73 Å and 8 Cu at 2.73 Å [cuboctahedron]. The shortest Pt–Pt distance is 3.86 Å.", "Formation energy: −0.142 eV per atom, from fcc Pt (space group Fm-3m) and fcc Cu (space group Fm-3m).", "Magnetism: no moments. No lower state came from starting with parallel spins.", "Band gap (vdW-DF2): none, so it is a metal. The density of states at the Fermi level, averaged over about 0.1 eV, is 0.39 per eV per atom."]}, "run_times": {"this_calculation": ["VASP, vdW-DF2 single point, 3 runs (4 atoms, light settings): from 12 s (500 k-points) to 22 s (500 k-points, spin-polarised) on 16 vCPUs (Intel Xeon), summing to 50 s.", "The learned potential PET-OMat, finite-difference Hessian to precondition DFT's relaxation, 2 runs (4 atoms): 7 to 8 s each on 4 vCPUs (AMD EPYC).", "VASP, vdW-DF2 relaxation, 2 runs (4 atoms): 55 s (500 k-points, 4 steps) and 74 s (2,048 k-points, 3 steps) on 16 vCPUs (Intel Xeon).", "VASP, vdW-DF2 single point with band energies (4 atoms, 686 k-points, bands at 85 k-points): 7.2 min on 16 vCPUs (AMD EPYC).", "Together these used 2.7 vCPU-hours."]}}